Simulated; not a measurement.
{"formula": "Cd4SeF6", "space_group": "R-3m", "property": "electric field gradients and quadrupole couplings", "method": {"name": "r²SCAN", "program": "dft", "known_error": "In our tests on 74 crystals, 83 quadrupole couplings of various elements lay typically 10% from the measured ones, and within 25% four times in five, though small ones can be far off."}, "notes": ["The gradients are for atoms at rest. Vzz is the tensor's principal value of largest size. A site's number counts its element's sites in the structure's order."], "caution": "The crystal's structure or ground state is in some doubt; see the notes after the results.", "structure": {"cell": {"a": 3.891, "c": 37.386}, "sites": [["Cd", "6c", 0, 0, 0.2071], ["Cd", "6c", 0, 0, 0.3773], ["Se", "3a", 0, 0, 0], ["F", "6c", 0, 0, 0.1459], ["F", "6c", 0, 0, 0.2677], ["F", "6c", 0, 0, 0.4389]], "relaxed_in": "r²SCAN", "starting_structure": "a calculated one from the Alexandria database"}, "values": {"sites": {"Cd1": {"Vzz_1e21_V_per_m2": -3.21, "asymmetry": 0.0, "Vzz_axis": "along c (towards a neighbouring F)"}, "Cd2": {"Vzz_1e21_V_per_m2": -2.22, "asymmetry": 0.0, "Vzz_axis": "along c (towards a neighbouring F)"}, "Se": {"Vzz_1e21_V_per_m2": 8.23, "asymmetry": 0.0}, "F1": {"Vzz_1e21_V_per_m2": 0.54, "asymmetry": 0.0}, "F2": {"Vzz_1e21_V_per_m2": 0.093, "asymmetry": 0.0}, "F3": {"Vzz_1e21_V_per_m2": 1.05, "asymmetry": 0.0}}}, "ground_state": {"method": "r²SCAN", "program": "dft", "energy_above_hull_meV_per_atom": 34, "magnetic_order": "none"}, "notes_on_the_results": {"notes": ["The remaining notes are on the crystal's structure and ground state.", "Learned potentials relaxed some other structures of this formula and put them higher, and DFT didn't calculate them, so one may still be lower.", "At its size, the gap in r²SCAN is typically 20 to 40% too narrow, by our tests, and can be under half the real one."]}, "run_times": {"this_property": ["r²SCAN single point with electric field gradients (11 atoms, 256 k-points): 14 s on 4 vCPUs (Intel Xeon)."]}}